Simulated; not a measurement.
{"formula": "Rb2KSnF8", "space_group": "P2/m", "property": "relaxed structure and formation energy", "method": {"name": "r²SCAN", "program": "dft", "known_error": "On oxides and halides in our tests, it missed measured formation enthalpies by 0.07 eV per atom and volumes by 1% on average. Its competing phases and elements may have used any of our builds. Put on one zero, their energies agreed within 0.13 meV per atom in nine of ten, but about one magnetic run in fifty ended in another state."}, "notes": ["A learned potential took the relaxation's first steps, and DFT finished it. No distortion of lower symmetry was looked for, except any that an order of spins or orbitals brings, so the crystal may be unstable against one.", "The values with spin–orbit coupling rest on a further run, with no atom moved and the spins started along c. All the others leave it out.", "The hull is built from a list of measured and predicted phases of these elements, in the same method. Most of those were relaxed by a learned potential and then loosely by DFT, which in a few left the potential's cell as it was.", "A label such as F1 counts that element's sites, in the structure's order.", "The formation energy is relative to bcc Rb, bcc K, grey Sn and F₂ molecules.", "Our list of phases has no other structure of this formula, so none was compared.", "Where the moments lie on non-metals, the gap in r²SCAN can be far narrower than a hybrid functional's.", "r²SCAN can choose the wrong magnetic order, or give one to a crystal that really has none."], "caution": "Some of these results are doubtful; see the notes after them.", "values": {"formation_energy_eV_per_atom": -2.703, "energy_above_hull_meV_per_atom": 59, "cohesive_energy_eV_per_atom": 3.76, "band_gap_eV": 2.22, "gap_is_direct": false, "least_direct_gap_eV": 2.26, "density_g_per_cm3": 3.42, "volume_Å3_per_atom": 19.43, "magnetic_order": "ferromagnetic", "kind_of_order_is_decided_in_this_method": false, "net_moment_μB_per_formula_unit": 1.0, "formation_energy_with_spin_orbit_eV_per_atom": -2.701, "band_gap_with_spin_orbit_eV": 2.21, "dimensions_of_bonding": 3, "is_polar": false, "nearest_neighbours_Å": {"F–F": 1.96, "Sn–F": 1.96, "K–F": 2.68, "Rb–F": 2.71}, "neighbours": {"Rb": "8 F (6 at 2.71 to 2.82 and 2 at 3.37 Å)", "K": "8 F (2 at 2.68, 2 at 2.81 and 4 at 2.85 Å)", "Sn": "6 F (2 at 1.96 and 4 at 1.99 Å) [SnF₆ octahedron, angles 85 to 95°]", "F1": "1 F at 1.96 Å, 2 K at 2.68 and 2.81 Å and 2 Rb at 2.82 Å", "F2": "1 Sn at 1.96 Å and 2 Rb at 2.71 Å", "F3": "1 Sn at 1.99 Å, 2 Rb at 2.79 and 3.37 Å and 1 K at 2.85 Å"}, "shortest_distances_of_other_pairs_Å": {"Rb–Rb": 3.76, "K–Sn": 3.97}, "lowest_mixture_of_other_formulas": [{"formula": "Rb2SnF6", "space_group": "P-3m1", "share_of_atoms": 0.75, "formation_energy_eV_per_atom": -3.0, "structure_is_from": "the Materials Project"}, {"formula": "KF2", "space_group": "I4/mmm", "share_of_atoms": 0.25, "formation_energy_eV_per_atom": -2.048, "structure_is_from": "our own calculations"}], "energy_above_that_mixture_meV_per_atom": 59}, "structure": {"cell": {"a": 5.129, "b": 7.944, "c": 5.741, "beta": 94.71}, "sites": [["Rb", "2i", 0, 0.2633, 0], ["K", "1g", 0.5, 0, 0.5], ["Sn", "1h", 0.5, 0.5, 0.5], ["F", "2m", -0.0019, 0, 0.3293], ["F", "2n", 0.1563, 0.5, 0.3218], ["F", "4o", 0.4056, 0.3159, 0.7123]], "relaxed_in": "r²SCAN", "before_relaxation": {"source": "a calculated one from the Alexandria database", "space_group": "P2/m", "cell": {"a": 5.293, "b": 8.056, "c": 5.776, "beta": 93.77}, "sites": [["Rb", "2i", 0, 0.2642, 0], ["K", "1g", 0.5, 0, 0.5], ["Sn", "1h", 0.5, 0.5, 0.5], ["F", "2m", 0.0095, 0, 0.3278], ["F", "2n", 0.1625, 0.5, 0.3223], ["F", "4o", 0.4034, 0.316, 0.7141]]}}, "notes_on_the_results": {"notes": ["The lowest orders that were compared lie within 1 meV per magnetic atom of each other, so in this method the crystal would order only below about 10 K, if at all, unless other pairs of spins couple more strongly.", "The magnetic order is undecided, since the lowest states are too close to rank with confidence.", "The gap depends on the order: in r²SCAN and on the same k-points, another state, with opposed spins and no net moment, has a gap that is 0.09 eV wider.", "The band gap is indirect, from the zone-boundary point k = (0.5, 0.5, 0) to the zone-boundary point k = (0, 0, 0.5). Both edges of the gap belong to the minority spin. The least direct gap within one spin lies at a point near k = (0.34, 0.04, −0.47). Here k is in the reciprocal axes of the conventional cell."]}, "run_times": {"relaxation_and_ground_state": ["The learned potential PET-MAD, first guess at the structure, which DFT may not use (12 atoms): 12 s on 4 vCPUs (AMD EPYC).", "r²SCAN single point, 14 runs: from 9 s (12 atoms, 36 k-points, light settings) to 30 s (24 atoms, 18 k-points, spin-polarised, light settings) on 4 vCPUs (Intel Xeon), summing to 3.9 min.", "r²SCAN single point, 11 runs (spin-polarised): from 8 s (24 atoms, 3×3×3 k-mesh, light settings) to 34 s (24 atoms, 90 k-points) on 16 vCPUs (Intel Xeon), summing to 2.3 min.", "r²SCAN relaxation (12 atoms, 40 k-points, spin-polarised, 7 steps): 12 s on 16 vCPUs (Intel Xeon).", "r²SCAN single point (12 atoms, 36 k-points, spin-polarised, light settings): 43 s on 4 vCPUs (Intel Xeon).", "r²SCAN single point with band energies, 3 runs (12 atoms, 180 k-points, spin-polarised): from 23 s (bands at 20 k-points) to 30 s (bands at 97 k-points) on 16 vCPUs (Intel Xeon), summing to 80 s.", "r²SCAN single point with band energies (12 atoms, 36 k-points, bands at 21 k-points, spin-polarised): 29 s on 4 vCPUs (Intel Xeon).", "r²SCAN+SOC single point with band energies (12 atoms, 36 k-points, bands at 21 k-points): 26 s on 16 vCPUs (Intel Xeon).", "Together these used 89 vCPU-minutes."]}}